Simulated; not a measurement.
{"formula": "Na6HgF8", "space_group": "Fm-3m", "property": "spin–orbit splittings at the band edges", "method": {"name": "r²SCAN with spin–orbit coupling", "program": "dft", "known_error": "In our tests on 11 semiconductors with no atom heavier than tellurium, r²SCAN's split-off energies were typically 5% under the measured ones (in Carrier and Wei, arXiv:cond-mat/0403409), while its gaps are usually too narrow, and its spin splittings have had only one test against measurement (Sakano et al., arXiv:1205.3005)."}, "notes": ["The bands, and so the gap, were made self-consistent with spin–orbit coupling, with no atom moved.", "The crystal has an inversion, which with time reversal keeps every level twofold, so no band's spins are split.", "Coordinates of k are in the reciprocal axes of the conventional cell.", "The remaining notes are on the crystal's structure and ground state.", "The gap of a halide in r²SCAN is typically 25 to 35% too narrow, by our tests."], "values": {"r²SCAN_gap_without_the_coupling_eV": 3.66, "r²SCAN_gap_with_the_coupling_eV": 3.57, "valence_top_at": "near k = (0.83, 0, 0)", "conduction_bottom_at": "Γ", "valence_spin_splitting_meV": 0, "valence_spin_splitting_coefficient_α_eV_Å": 0, "conduction_spin_splitting_meV": 0, "conduction_spin_splitting_coefficient_α_eV_Å": 0}, "structure": {"cell": {"a": 9.345}, "sites": [["Na", "24d", 0, 0.25, 0.25], ["Hg", "4a", 0, 0, 0], ["F", "8c", 0.25, 0.25, 0.25], ["F", "24e", 0.2437, 0, 0]], "relaxed_in": "r²SCAN", "starting_structure": "a calculated one, made by putting other elements into a structure from the Materials Project or the Crystallography Open Database and relaxing it with the learned potential PET-OMat"}, "ground_state": {"method": "r²SCAN", "program": "dft", "energy_above_hull_meV_per_atom": 35, "magnetic_order": "none"}, "notes_on_the_results": {"notes": ["Without the coupling, neither edge is a threefold level that lies clear of the other bands, so no split-off energy is given."]}, "run_times": {"this_property": ["r²SCAN+SOC single point with band energies (15 atoms, 4×4×4 k-mesh, with a search for the band edges over many further k-points): 4 s on 16 vCPUs (AMD EPYC)."]}}